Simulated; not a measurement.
{"formula": "Ni3CdN", "space_group": "Pm-3m", "property": "surface energy and work function", "of": {"face": "(1 1 0)", "terminations": ["2 Ni, with NiCdN at 1.35 Å beneath it as cut", "NiCdN, with 2 Ni at 1.35 Å beneath it as cut"]}, "method": {"name": "r²SCAN on a slab", "program": "dft", "known_error": "In our r²SCAN tests, work functions were 0.2 eV too low on average and up to 0.7 (37 faces of 16 crystals), and five elements' mean surface energies within 21% of measurement; compounds' are untested."}, "notes": ["The slab has no spin, so any moment that Ni would take up at the face is left out.", "The surface stress is rough: in our test on one face of a metal, it went from 0.8 to 1.9 N/m with the mesh and the thickness.", "The cut breaks 29.1 Ni–Cd (2.70 Å), 29.1 Ni–Ni (2.70 Å) and 9.7 Ni–N (1.91 Å) bonds per nm², for the two new faces together.", "The slab's two sides differ, so its energy and stress are their means, and any pair of numbers is in the order of the terminations.", "The slab is bare and stoichiometric. A learned potential (PET-OMat) chose its cut and starting positions, from which r²SCAN relaxed it, with its middle held. A reconstruction may have been missed, and no other thickness was tried."], "structure": {"cell": {"a": 3.817}, "sites": [["Ni", "3c", 0, 0.5, 0.5], ["Cd", "1a", 0, 0, 0], ["N", "1b", 0.5, 0.5, 0.5]], "relaxed_in": "r²SCAN", "starting_structure": "a measured one from the Crystallography Open Database", "slab": {"atoms": 30, "thickness_A": 16.2, "surface_cell": {"a": 3.82, "b": 5.4, "gamma": 90.0}}}, "values": {"mean_surface_energy_J_per_m2": 1.95, "work_function_eV": [4.45, 4.14], "mean_tensile_surface_stress_averaged_over_directions_N_per_m": 2.1, "outer_atoms_move_out_from_slab_middle_A": [{"Ni": -0.12}, {"Ni": -0.07, "N": -0.08, "Cd": 0.02}]}, "ground_state": {"method": "r²SCAN", "program": "dft", "energy_above_hull_meV_per_atom": 0, "magnetic_order": "none"}, "notes_on_the_results": {"notes": ["Another cut of this face gives 1.79 J/m²."]}, "run_times": {"this_property": ["The learned potential PET-OMat, first guess at the structure, which DFT may not use (5 atoms): 9 s on 4 vCPUs (AMD EPYC).", "The learned potential PET-OMat, screening and relaxations of candidate slabs, 3 runs (at most 112 atoms): from 36 s (1 face) to 2.0 min (7 faces) on 16 vCPUs, summing to 3.9 min.", "r²SCAN relaxation in a fixed cell (20 atoms, 100 k-points, cell with vacuum, 5 steps): 2.8 min on 4 vCPUs (AMD EPYC 7R43).", "r²SCAN single point, 3 runs: from 22 s (5 atoms, 3,825 k-points) to 2.2 min (20 atoms, 225 k-points, cell with vacuum) on 4 vCPUs (Intel Xeon), summing to 4.5 min.", "r²SCAN relaxation in a fixed cell, 4 runs (cell with vacuum): from 26 s (30 atoms, 49 k-points, 5 steps) to 2.1 min (60 atoms, 28 k-points, 8 steps) on 16 vCPUs (AMD EPYC), summing to 4.5 min.", "r²SCAN single point, 5 runs: from 28 s (30 atoms, 121 k-points, cell with vacuum) to 2.2 min (60 atoms, 88 k-points, cell with vacuum) on 16 vCPUs (AMD EPYC), summing to 5.4 min.", "r²SCAN single point, 2 runs (5 atoms): 47 s (3,630 k-points) and 50 s (4,125 k-points) on 4 vCPUs (AMD EPYC).", "Together these used 4.3 vCPU-hours.", "These runs were for 5 cuts of its faces together."]}}